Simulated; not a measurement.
{"pair": "O–Ne", "atomic_numbers": [8, 10], "series": ["Short-range repulsion between O and another atom", "Short-range repulsion between Ne and another atom"], "about": "The energy of two neutral atoms as they're pushed together, over that of the separate atoms in the same method. It sets how an ion scatters and slows in plasma etching, sputtering and implantation. Each value is that of the lowest electronic state found with the nuclei at rest. A real collision can be too fast to stay in that state, and can eject electrons, and in a solid the neighbours change the last few eV.", "method": "All-electron calculations in PySCF, spin-unrestricted, with scalar relativity (spin-free X2C), Gaussian nuclei, density fitting and no spin–orbit coupling. The basis is Dyall's uncontracted all-electron triple-zeta one, to which we added even-tempered diffuse functions, and d and f functions in its gaps. It has no counterpoise correction. Of the functionals, r²SCAN is the main one, and only ωB97M-V has a term for dispersion.", "search": "At each distance r²SCAN searched the spins and the numbers of filled σ, π, δ and φ orbitals, in the like double-zeta basis, with real orbitals and the symmetry C2v. It moved one electron at a time, tried the neighbouring distances' configurations and orbitals, and tried opposite spins on the two atoms. The other methods ranked up to twelve of its configurations within 2 eV of its lowest, in that basis. Its own lowest few and each of theirs were then run in the triple-zeta basis, where each method gives its lowest. They all start from r²SCAN's orbitals, so they can miss a state that it puts higher or lacks, as where Hartree–Fock would part the two spins further, or slide into another of the same symmetry. No solution's stability was tested, so one may be a saddle point, and too high. For each free atom, up to eight within 2 eV were run in every method. A d-block atom was also run from every high-spin filling of its s and d orbitals, and of their hybrids. Under about 100 eV, Hartree–Fock then made a like search of its own for the pair, and gives the lower of its two results. MP2 and CCSD(T) weren't run on that search's states.", "correlated_methods": "CCSD(T) is unrestricted MP2 in the triple-zeta basis, plus the difference between CCSD(T) and MP2 in the double-zeta one, without its highest empty orbitals. For the pair it's the lowest over the configurations that are lowest in r²SCAN, ωB97M-V or MP2. A run with an amplitude over 0.6 has broken down, and isn't counted, for the pair or for an atom. CCSD(T) also needs the same Hartree–Fock determinant in both bases. So under 100 eV it isn't given where a jump in the difference between their MP2 correlation energies suggests otherwise, as at about 0.2% of points. MP2 and CCSD(T) correlate all 18 electrons.", "formulas": "ZBL, Kr–C and Molière aren't calculations of this pair. They're the general screened Coulomb formulas that simulators of sputtering and implantation use, with the last two on Firsov's screening length, as in SDTrimSP's manual (Mutzke et al., report IPP 2019-02).", "numerical_checks": "A sample of 89 pairs was searched again, about twice as widely. Atoms with open d shells are the hardest to search, and there is one such atom in 39 of those pairs, and two in 14. Of the sample's 1845 distances, the second search was over 0.05 eV lower at 5 (at worst by 0.08 eV, for Mg–La at 2.2 Å, or 4% of its energy of 2.11 eV), and the first at 4 (at worst by 0.12 eV, for Br–Zr at 2 Å, or 7.1% of its energy of -1.67 eV). At 24 test geometries of 12 pairs, a much finer grid, exact integrals on the same density, and dropping fewer nearly dependent functions each moved r²SCAN's repulsion by at most 0.004 eV, and at most 0.7%.", "lab_check": "This sort of pair hasn't been checked against measurements, which we have only for pairs of noble gases. Pairs of noble gases missed our check against 26 curves of 14 pairs, which were fitted to the scattering of fast beams between 1954 and 1974, and mostly come from one review (Leonas, Sov. Phys. Usp. 15, 266 (1973)). At the middles of those curves, from 0.4 to 78 eV, r²SCAN's closest approach is off by a mean 5.4% (the mark was 5%, the signed mean is +3.7% and the worst 13%), CCSD(T)'s by 5.4% and the ZBL formula's by 9.7%. In its changes between pairs, of a mean 0.61 Å, r²SCAN is off by 21% (the mark was a third), with the right sign in 219 of the 222 over 0.1 Å.", "free_atoms_in_r²SCAN": {"O": {"spin": 2, "highest_filled_level_eV": -7.9}, "Ne": {"spin": 0, "highest_filled_level_eV": -13.97}}, "energies_eV": [{"distance_Å": 0.07, "r²SCAN": 10407.7, "LDA": 10403.6, "PBE0": 10408.8, "ωB97M-V": 10410.6, "Hartree–Fock": 10412.8, "MP2": 10410.0, "CCSD(T)": 10410.2, "ZBL": 10075.7, "Kr–C": 10580.7, "Molière": 10064.0}, {"distance_Å": 0.1, "r²SCAN": 6186.0, "LDA": 6180.6, "PBE0": 6186.3, "ωB97M-V": 6188.1, "Hartree–Fock": 6190.0, "MP2": 6187.3, "CCSD(T)": 6187.5, "ZBL": 5945.0, "Kr–C": 6295.4, "Molière": 6003.1}, {"distance_Å": 0.125, "r²SCAN": 4335.8, "LDA": 4330.1, "PBE0": 4335.5, "ωB97M-V": 4337.1, "Hartree–Fock": 4338.3, "MP2": 4335.9, "CCSD(T)": 4336.1, "ZBL": 4169.0, "Kr–C": 4442.2, "Molière": 4244.7}, {"distance_Å": 0.15, "r²SCAN": 3187.8, "LDA": 3181.9, "PBE0": 3187.1, "ωB97M-V": 3188.5, "Hartree–Fock": 3189.4, "MP2": 3187.2, "CCSD(T)": 3187.3, "ZBL": 3067.3, "Kr–C": 3290.4, "Molière": 3148.8}, {"distance_Å": 0.2, "r²SCAN": 1920.3, "LDA": 1914.5, "PBE0": 1919.5, "ωB97M-V": 1920.9, "Hartree–Fock": 1921.7, "MP2": 1920.0, "CCSD(T)": 1919.7, "ZBL": 1821.6, "Kr–C": 1986.5, "Molière": 1906.2}, {"distance_Å": 0.25, "r²SCAN": 1262.4, "LDA": 1256.8, "PBE0": 1261.6, "ωB97M-V": 1262.7, "Hartree–Fock": 1264.3, "MP2": 1263.1, "CCSD(T)": 1262.9, "ZBL": 1171.8, "Kr–C": 1304.0, "Molière": 1257.7}, {"distance_Å": 0.3, "r²SCAN": 862.5, "LDA": 858.0, "PBE0": 861.9, "ωB97M-V": 862.9, "Hartree–Fock": 864.0, "MP2": 863.4, "CCSD(T)": 863.1, "ZBL": 794.7, "Kr–C": 904.0, "Molière": 880.6}, {"distance_Å": 0.35, "r²SCAN": 600.1, "LDA": 596.4, "PBE0": 599.7, "ωB97M-V": 600.6, "Hartree–Fock": 601.6, "MP2": 601.2, "CCSD(T)": 600.9, "ZBL": 560.0, "Kr–C": 651.3, "Molière": 644.1}, {"distance_Å": 0.4, "r²SCAN": 423.1, "LDA": 419.8, "PBE0": 422.8, "ωB97M-V": 423.5, "Hartree–Fock": 424.2, "MP2": 424.2, "CCSD(T)": 423.8, "ZBL": 406.5, "Kr–C": 482.8, "Molière": 487.0}, {"distance_Å": 0.45, "r²SCAN": 302.3, "LDA": 299.3, "PBE0": 301.9, "ωB97M-V": 302.6, "Hartree–Fock": 303.0, "MP2": 303.0, "CCSD(T)": 302.7, "ZBL": 302.3, "Kr–C": 365.9, "Molière": 377.8}, {"distance_Å": 0.5, "r²SCAN": 218.3, "LDA": 215.4, "PBE0": 218.0, "ωB97M-V": 218.7, "Hartree–Fock": 219.8, "MP2": 219.1, "CCSD(T)": 219.3, "ZBL": 229.3, "Kr–C": 282.3, "Molière": 299.0}, {"distance_Å": 0.6, "r²SCAN": 118.0, "LDA": 115.1, "PBE0": 117.6, "ωB97M-V": 118.1, "Hartree–Fock": 119.1, "MP2": 118.3, "CCSD(T)": 118.6, "ZBL": 138.4, "Kr–C": 175.2, "Molière": 195.9}, {"distance_Å": 0.7, "r²SCAN": 65.55, "LDA": 62.99, "PBE0": 65.17, "ωB97M-V": 65.52, "Hartree–Fock": 67.59, "MP2": 65.6, "CCSD(T)": 65.9, "ZBL": 87.84, "Kr–C": 113.7, "Molière": 133.8}, {"distance_Å": 0.8, "r²SCAN": 37.67, "LDA": 35.42, "PBE0": 37.32, "ωB97M-V": 37.57, "Hartree–Fock": 39.47, "MP2": 37.66, "CCSD(T)": 37.9, "ZBL": 57.88, "Kr–C": 76.35, "Molière": 93.94}, {"distance_Å": 0.9, "r²SCAN": 22.51, "LDA": 20.53, "PBE0": 22.22, "ωB97M-V": 22.37, "Hartree–Fock": 24.26, "MP2": 22.51, "CCSD(T)": 22.71, "ZBL": 39.27, "Kr–C": 52.71, "Molière": 67.29}, {"distance_Å": 1.0, "r²SCAN": 14.07, "LDA": 12.33, "PBE0": 13.87, "ωB97M-V": 13.92, "Hartree–Fock": 15.88, "MP2": 14.12, "CCSD(T)": 14.27, "ZBL": 27.27, "Kr–C": 37.24, "Molière": 48.91}, {"distance_Å": 1.1, "r²SCAN": 9.235, "LDA": 7.691, "PBE0": 9.13, "ωB97M-V": 9.082, "Hartree–Fock": 11.11, "MP2": 9.347, "CCSD(T)": 9.449, "ZBL": 19.3, "Kr–C": 26.81, "Molière": 35.95}, {"distance_Å": 1.2, "r²SCAN": 6.405, "LDA": 5.021, "PBE0": 6.369, "ωB97M-V": 6.242, "Hartree–Fock": 8.29, "MP2": 6.579, "CCSD(T)": 6.607, "ZBL": 13.88, "Kr–C": 19.6, "Molière": 26.66}, {"distance_Å": 1.3, "r²SCAN": 4.741, "LDA": 3.494, "PBE0": 4.751, "ωB97M-V": 4.559, "Hartree–Fock": 6.548, "MP2": 4.966, "CCSD(T)": 4.906, "ZBL": 10.12, "Kr–C": 14.52, "Molière": 19.92}, {"distance_Å": 1.4, "r²SCAN": 3.784, "LDA": 2.659, "PBE0": 3.818, "ωB97M-V": 3.573, "Hartree–Fock": 5.443, "MP2": 4.034, "CCSD(T)": 3.887, "ZBL": 7.468, "Kr–C": 10.88, "Molière": 14.97}, {"distance_Å": 1.5, "r²SCAN": 2.977, "LDA": 2.246, "PBE0": 3.062, "ωB97M-V": 3.013, "Hartree–Fock": 3.682, "MP2": 3.292, "CCSD(T)": 3.262, "ZBL": 5.573, "Kr–C": 8.222, "Molière": 11.31}, {"distance_Å": 1.6, "r²SCAN": 1.912, "LDA": 1.422, "PBE0": 1.994, "ωB97M-V": 2.03, "Hartree–Fock": 2.449, "MP2": 2.168, "CCSD(T)": 2.138, "ZBL": 4.201, "Kr–C": 6.263, "Molière": 8.585}, {"distance_Å": 1.8, "r²SCAN": 0.77, "LDA": 0.455, "PBE0": 0.838, "ωB97M-V": 0.845, "Hartree–Fock": 1.072, "MP2": 0.925, "CCSD(T)": 0.904, "ZBL": 2.454, "Kr–C": 3.702, "Molière": 5.002}, {"distance_Å": 2.0, "r²SCAN": 0.294, "LDA": 0.1, "PBE0": 0.344, "ωB97M-V": 0.338, "Hartree–Fock": 0.463, "MP2": 0.383, "CCSD(T)": 0.369, "ZBL": 1.481, "Kr–C": 2.229, "Molière": 2.95}, {"distance_Å": 2.2, "r²SCAN": 0.1, "LDA": -0.015, "PBE0": 0.135, "ωB97M-V": 0.127, "Hartree–Fock": 0.198, "MP2": 0.151, "CCSD(T)": 0.142, "ZBL": 0.921, "Kr–C": 1.362, "Molière": 1.758}, {"distance_Å": 2.4, "r²SCAN": 0.025, "LDA": -0.042, "PBE0": 0.048, "ωB97M-V": 0.042, "Hartree–Fock": 0.084, "MP2": 0.055, "CCSD(T)": 0.049, "ZBL": 0.587, "Kr–C": 0.841, "Molière": 1.056}, {"distance_Å": 2.6, "r²SCAN": -0.001, "LDA": -0.04, "PBE0": 0.014, "ωB97M-V": 0.01, "Hartree–Fock": 0.035, "MP2": 0.017, "CCSD(T)": 0.013, "ZBL": 0.383, "Kr–C": 0.524, "Molière": 0.639}], "closest_approach": {"about": "The turning point of a head-on collision with that energy in the centre-of-mass frame, by interpolating each method's energies.", "values": [{"energy_eV": 1, "distance_Å": {"r²SCAN": 1.743, "LDA": 1.667, "PBE0": 1.759, "ωB97M-V": 1.762, "Hartree–Fock": 1.817, "MP2": 1.782, "CCSD(T)": 1.777, "ZBL": 2.164, "Kr–C": 2.328, "Molière": 2.422}, "formulas'_errors_in_%_of_r²SCAN's_distance": {"ZBL": 24.2, "Kr–C": 33.5, "Molière": 38.9}, "of_the_methods_but_Hartree–Fock": {"spread_in_%_of_r²SCAN's_distance": 6.6, "against_ZBL": "all stop the atoms closer together"}}, {"energy_eV": 3, "distance_Å": {"r²SCAN": 1.497, "LDA": 1.351, "PBE0": 1.507, "ωB97M-V": 1.502, "Hartree–Fock": 1.551, "MP2": 1.527, "CCSD(T)": 1.526, "ZBL": 1.724, "Kr–C": 1.882, "Molière": 1.994}, "formulas'_errors_in_%_of_r²SCAN's_distance": {"ZBL": 15.1, "Kr–C": 25.7, "Molière": 33.1}, "of_the_methods_but_Hartree–Fock": {"spread_in_%_of_r²SCAN's_distance": 11.8, "against_ZBL": "all stop the atoms closer together"}}, {"energy_eV": 10, "distance_Å": {"r²SCAN": 1.08, "LDA": 1.043, "PBE0": 1.077, "ωB97M-V": 1.076, "Hartree–Fock": 1.134, "MP2": 1.083, "CCSD(T)": 1.085, "ZBL": 1.304, "Kr–C": 1.43, "Molière": 1.544}, "formulas'_errors_in_%_of_r²SCAN's_distance": {"ZBL": 20.7, "Kr–C": 32.4, "Molière": 43.0}, "of_the_methods_but_Hartree–Fock": {"spread_in_%_of_r²SCAN's_distance": 3.9, "against_ZBL": "all stop the atoms closer together"}}, {"energy_eV": 30, "distance_Å": {"r²SCAN": 0.843, "LDA": 0.83, "PBE0": 0.841, "ωB97M-V": 0.842, "Hartree–Fock": 0.855, "MP2": 0.843, "CCSD(T)": 0.845, "ZBL": 0.973, "Kr–C": 1.065, "Molière": 1.16}, "formulas'_errors_in_%_of_r²SCAN's_distance": {"ZBL": 15.4, "Kr–C": 26.3, "Molière": 37.6}, "of_the_methods_but_Hartree–Fock": {"spread_in_%_of_r²SCAN's_distance": 1.7, "against_ZBL": "all stop the atoms closer together"}}, {"energy_eV": 100, "distance_Å": {"r²SCAN": 0.628, "LDA": 0.623, "PBE0": 0.627, "ωB97M-V": 0.628, "Hartree–Fock": 0.63, "MP2": 0.628, "CCSD(T)": 0.629, "ZBL": 0.671, "Kr–C": 0.731, "Molière": 0.782}, "formulas'_errors_in_%_of_r²SCAN's_distance": {"ZBL": 6.8, "Kr–C": 16.5, "Molière": 24.6}, "of_the_methods_but_Hartree–Fock": {"spread_in_%_of_r²SCAN's_distance": 0.9, "against_ZBL": "all stop the atoms closer together"}}, {"energy_eV": 300, "distance_Å": {"r²SCAN": 0.4512, "LDA": 0.4496, "PBE0": 0.4509, "ωB97M-V": 0.4513, "Hartree–Fock": 0.4515, "MP2": 0.4515, "CCSD(T)": 0.4514, "ZBL": 0.4513, "Kr–C": 0.488, "Molière": 0.4993}, "formulas'_errors_in_%_of_r²SCAN's_distance": {"ZBL": 0.0, "Kr–C": 8.2, "Molière": 10.7}, "of_the_methods_but_Hartree–Fock": {"spread_in_%_of_r²SCAN's_distance": 0.4, "against_ZBL": "they disagree on the sign"}}, {"energy_eV": 1000, "distance_Å": {"r²SCAN": 0.2802, "LDA": 0.2795, "PBE0": 0.2801, "ωB97M-V": 0.2802, "Hartree–Fock": 0.2804, "MP2": 0.2803, "CCSD(T)": 0.2803, "ZBL": 0.2697, "Kr–C": 0.2856, "Molière": 0.2814}, "formulas'_errors_in_%_of_r²SCAN's_distance": {"ZBL": -3.7, "Kr–C": 1.9, "Molière": 0.4}, "of_the_methods_but_Hartree–Fock": {"spread_in_%_of_r²SCAN's_distance": 0.3, "against_ZBL": "all stop the atoms farther apart"}}, {"energy_eV": 3000, "distance_Å": {"r²SCAN": 0.1554, "LDA": 0.1552, "PBE0": 0.1554, "ωB97M-V": 0.1554, "Hartree–Fock": 0.1554, "MP2": 0.1554, "CCSD(T)": 0.1554, "ZBL": 0.1519, "Kr–C": 0.1584, "Molière": 0.1544}, "formulas'_errors_in_%_of_r²SCAN's_distance": {"ZBL": -2.2, "Kr–C": 1.9, "Molière": -0.6}, "of_the_methods_but_Hartree–Fock": {"spread_in_%_of_r²SCAN's_distance": 0.1, "against_ZBL": "all stop the atoms farther apart"}}]}, "momentum_transfer_cross_section": {"about": "The classical scattering integral of 1 − cos θ over the impact area, at that energy in the centre-of-mass frame, by our own quadrature. A calculated curve counts only where it's positive, so the pair's attraction is left out. The nuclear stopping is the energy that the moving atom loses to one at rest, integrated over the impact area, and so is that area times half its loss in a head-on collision. It's for the elements' mean masses, and leaves out electronic stopping.", "values": [{"energy_eV": 100, "area_Å²": {"r²SCAN": 1.49, "LDA": 1.46, "PBE0": 1.48, "ωB97M-V": 1.49, "Hartree–Fock": 1.51, "MP2": 1.49, "CCSD(T)": 1.49, "ZBL": 1.81, "Kr–C": 2.17, "Molière": 2.54}, "formulas'_errors_in_%_of_r²SCAN's_area": {"ZBL": 22.0, "Kr–C": 45.8, "Molière": 70.7}, "nuclear_stopping": {"O on Ne": {"energy_in_the_laboratory_eV": 179, "eV_Å²": {"r²SCAN": 132.0, "ZBL": 161.0}}, "Ne on O": {"energy_in_the_laboratory_eV": 226, "eV_Å²": {"r²SCAN": 166.0, "ZBL": 202.0}}}}, {"energy_eV": 300, "area_Å²": {"r²SCAN": 0.815, "LDA": 0.809, "PBE0": 0.814, "ωB97M-V": 0.816, "Hartree–Fock": 0.817, "MP2": 0.816, "CCSD(T)": 0.817, "ZBL": 0.866, "Kr–C": 1.02, "Molière": 1.12}, "formulas'_errors_in_%_of_r²SCAN's_area": {"ZBL": 6.2, "Kr–C": 25.4, "Molière": 37.7}, "nuclear_stopping": {"O on Ne": {"energy_in_the_laboratory_eV": 538, "eV_Å²": {"r²SCAN": 216.0, "ZBL": 230.0}}, "Ne on O": {"energy_in_the_laboratory_eV": 678, "eV_Å²": {"r²SCAN": 273.0, "ZBL": 290.0}}}}, {"energy_eV": 1000, "area_Å²": {"r²SCAN": 0.354, "LDA": 0.352, "PBE0": 0.353, "ωB97M-V": 0.354, "Hartree–Fock": 0.354, "MP2": 0.354, "CCSD(T)": 0.354, "ZBL": 0.335, "Kr–C": 0.384, "Molière": 0.386}, "formulas'_errors_in_%_of_r²SCAN's_area": {"ZBL": -5.1, "Kr–C": 8.7, "Molière": 9.3}, "nuclear_stopping": {"O on Ne": {"energy_in_the_laboratory_eV": 1793, "eV_Å²": {"r²SCAN": 313.0, "ZBL": 297.0}}, "Ne on O": {"energy_in_the_laboratory_eV": 2261, "eV_Å²": {"r²SCAN": 395.0, "ZBL": 374.0}}}}, {"energy_eV": 3000, "area_Å²": {"r²SCAN": 0.127, "LDA": 0.127, "PBE0": 0.127, "ωB97M-V": 0.127, "Hartree–Fock": 0.127, "MP2": 0.127, "CCSD(T)": 0.127, "ZBL": 0.119, "Kr–C": 0.132, "Molière": 0.127}, "formulas'_errors_in_%_of_r²SCAN's_area": {"ZBL": -6.1, "Kr–C": 3.9, "Molière": 0.2}, "nuclear_stopping": {"O on Ne": {"energy_in_the_laboratory_eV": 5378, "eV_Å²": {"r²SCAN": 337.0, "ZBL": 317.0}}, "Ne on O": {"energy_in_the_laboratory_eV": 6784, "eV_Å²": {"r²SCAN": 426.0, "ZBL": 400.0}}}}]}, "electronic_states": {"about": "In r²SCAN. The screening is the energy as a share of the bare nuclei's repulsion. The spin is the excess of electrons with one spin over those with the other, or 2S. Where S² is well over S(S + 1), the determinant mixes several spin states, and its spin needn't be the true ground state's. Other methods' spins are given where their lowest configuration's differs. A dipole is positive if the second atom's end is. The next configuration's energy is over the lowest's, and is given only where one that was run lies within 1 eV. It has to differ in its numbers of σ, π, δ or φ electrons, or of doubly filled orbitals.", "values": [{"distance_Å": 0.07, "screening": 0.632, "electrons": "10 σ, 8 π", "spin": 0, "S²": 0.0, "highest_filled_level_eV": -9.78, "dipole_D": -0.26, "starts_tried": 4}, {"distance_Å": 0.1, "screening": 0.537, "electrons": "10 σ, 8 π", "spin": 0, "S²": 0.0, "highest_filled_level_eV": -9.44, "dipole_D": -0.42, "starts_tried": 5}, {"distance_Å": 0.125, "screening": 0.47, "electrons": "10 σ, 8 π", "spin": 0, "S²": 0.0, "highest_filled_level_eV": -9.32, "dipole_D": -0.53, "starts_tried": 5}, {"distance_Å": 0.15, "screening": 0.415, "electrons": "10 σ, 8 π", "spin": 0, "S²": 0.0, "highest_filled_level_eV": -9.25, "dipole_D": -0.63, "starts_tried": 6}, {"distance_Å": 0.2, "screening": 0.333, "electrons": "11 σ, 7 π", "spin": 2, "S²": 2.02, "highest_filled_level_eV": -7.61, "dipole_D": -0.86, "spin_in_other_methods": {"MP2": 0, "CCSD(T)": 0}, "next_configuration_eV": 0.69, "starts_tried": 10}, {"distance_Å": 0.25, "screening": 0.274, "electrons": "12 σ, 6 π", "spin": 2, "S²": 2.02, "highest_filled_level_eV": -5.76, "dipole_D": -1.22, "next_configuration_eV": 0.47, "starts_tried": 12}, {"distance_Å": 0.3, "screening": 0.225, "electrons": "12 σ, 6 π", "spin": 2, "S²": 2.04, "highest_filled_level_eV": -5.47, "dipole_D": -1.33, "next_configuration_eV": 0.54, "starts_tried": 14}, {"distance_Å": 0.35, "screening": 0.182, "electrons": "12 σ, 6 π", "spin": 2, "S²": 2.06, "highest_filled_level_eV": -5.26, "dipole_D": -1.1, "next_configuration_eV": 0.46, "starts_tried": 13}, {"distance_Å": 0.4, "screening": 0.147, "electrons": "12 σ, 6 π", "spin": 2, "S²": 2.05, "highest_filled_level_eV": -4.68, "dipole_D": -1.41, "spin_in_other_methods": {"Hartree–Fock": 4}, "next_configuration_eV": 0.02, "starts_tried": 15}, {"distance_Å": 0.45, "screening": 0.118, "electrons": "11 σ, 7 π", "spin": 4, "S²": 6.0, "highest_filled_level_eV": -3.46, "dipole_D": -1.4, "spin_in_other_methods": {"LDA": 2, "PBE0": 2, "ωB97M-V": 2, "MP2": 2, "CCSD(T)": 2}, "next_configuration_eV": 0.0, "starts_tried": 18}, {"distance_Å": 0.5, "screening": 0.0948, "electrons": "11 σ, 7 π", "spin": 2, "S²": 2.01, "highest_filled_level_eV": -3.08, "dipole_D": -0.05, "spin_in_other_methods": {"Hartree–Fock": 4}, "starts_tried": 19}, {"distance_Å": 0.6, "screening": 0.0615, "electrons": "10 σ, 8 π", "spin": 0, "S²": 0.0, "highest_filled_level_eV": -1.57, "dipole_D": 5.5, "spin_in_other_methods": {"PBE0": 2, "Hartree–Fock": 2}, "next_configuration_eV": 0.07, "starts_tried": 11}, {"distance_Å": 0.7, "screening": 0.0398, "electrons": "10 σ, 8 π", "spin": 0, "S²": 0.0, "highest_filled_level_eV": -2.23, "dipole_D": 4.54, "starts_tried": 10}, {"distance_Å": 0.8, "screening": 0.0262, "electrons": "10 σ, 8 π", "spin": 0, "S²": 0.0, "highest_filled_level_eV": -3.36, "dipole_D": 4.11, "starts_tried": 9}, {"distance_Å": 0.9, "screening": 0.0176, "electrons": "10 σ, 8 π", "spin": 0, "S²": 0.0, "highest_filled_level_eV": -4.43, "dipole_D": 3.84, "starts_tried": 5}, {"distance_Å": 1.0, "screening": 0.0122, "electrons": "10 σ, 8 π", "spin": 0, "S²": 0.0, "highest_filled_level_eV": -5.27, "dipole_D": 3.57, "starts_tried": 5}, {"distance_Å": 1.1, "screening": 0.00882, "electrons": "10 σ, 8 π", "spin": 0, "S²": 0.0, "highest_filled_level_eV": -5.92, "dipole_D": 3.25, "starts_tried": 5}, {"distance_Å": 1.2, "screening": 0.00667, "electrons": "10 σ, 8 π", "spin": 0, "S²": 0.0, "highest_filled_level_eV": -6.42, "dipole_D": 2.88, "starts_tried": 5}, {"distance_Å": 1.3, "screening": 0.00535, "electrons": "10 σ, 8 π", "spin": 0, "S²": 0.0, "highest_filled_level_eV": -6.84, "dipole_D": 2.52, "starts_tried": 6}, {"distance_Å": 1.4, "screening": 0.0046, "electrons": "10 σ, 8 π", "spin": 0, "S²": 0.0, "highest_filled_level_eV": -7.19, "dipole_D": 2.17, "next_configuration_eV": 0.83, "starts_tried": 7}, {"distance_Å": 1.5, "screening": 0.00388, "electrons": "11 σ, 7 π", "spin": 2, "S²": 2.01, "highest_filled_level_eV": -6.87, "dipole_D": 1.24, "spin_in_other_methods": {"LDA": 0, "ωB97M-V": 0}, "next_configuration_eV": 0.28, "starts_tried": 9}, {"distance_Å": 1.6, "screening": 0.00266, "electrons": "11 σ, 7 π", "spin": 2, "S²": 2.01, "highest_filled_level_eV": -7.1, "dipole_D": 0.97, "starts_tried": 9}, {"distance_Å": 1.8, "screening": 0.0012, "electrons": "11 σ, 7 π", "spin": 2, "S²": 2.01, "highest_filled_level_eV": -7.45, "dipole_D": 0.57, "next_configuration_eV": 0.93, "starts_tried": 9}, {"distance_Å": 2.0, "screening": 0.00051, "electrons": "11 σ, 7 π", "spin": 2, "S²": 2.01, "highest_filled_level_eV": -7.66, "dipole_D": 0.32, "next_configuration_eV": 0.46, "starts_tried": 9}, {"distance_Å": 2.2, "screening": 0.000191, "electrons": "11 σ, 7 π", "spin": 2, "S²": 2.01, "highest_filled_level_eV": -7.78, "dipole_D": 0.17, "next_configuration_eV": 0.23, "starts_tried": 10}, {"distance_Å": 2.4, "screening": 5.2e-05, "electrons": "11 σ, 7 π", "spin": 2, "S²": 2.01, "highest_filled_level_eV": -7.84, "dipole_D": 0.09, "next_configuration_eV": 0.11, "starts_tried": 10}, {"distance_Å": 2.6, "screening": -2.43e-06, "electrons": "11 σ, 7 π", "spin": 2, "S²": 2.01, "highest_filled_level_eV": -7.88, "dipole_D": 0.05, "next_configuration_eV": 0.05, "starts_tried": 10}]}, "convergence_with_the_basis": [{"distance_Å": 0.15, "r²SCAN_eV": {"double_zeta": 3197.5, "triple_zeta": 3187.8, "quadruple_zeta": 3187.6}, "triple_over_quadruple_in_%": 0.0}, {"distance_Å": 0.45, "r²SCAN_eV": {"double_zeta": 306.9, "triple_zeta": 302.3, "quadruple_zeta": 302.0}, "triple_over_quadruple_in_%": 0.1}, {"distance_Å": 0.8, "r²SCAN_eV": {"double_zeta": 38.39, "triple_zeta": 37.67, "quadruple_zeta": 37.61}, "triple_over_quadruple_in_%": 0.1}, {"distance_Å": 1.5, "r²SCAN_eV": {"double_zeta": 2.998, "triple_zeta": 2.977, "quadruple_zeta": 2.976}, "triple_over_quadruple_in_%": 0.0}], "against_VASP": {"about": "How close VASP's PAW files can come. These are other runs than those above: r²SCAN without spin and with Fermi smearing of 0.3 eV, for the pair and its atoms, so that both codes treat spin and occupations alike. The values are free energies. VASP had its PBE-made files, a cubic box of 11 Å and the stated cutoff. Its error is against PySCF with all electrons, and includes those of its frozen cores, its overlapping spheres, its cutoff and its box, and that of PySCF's basis. The box's reached 3.5% in tests with Cs, at 3 eV. VASP's error is given as a percentage only where the all-electron repulsion is over 3 eV. A null is a run that didn't converge or finish, as VASP's may not where its spheres overlap far.", "values": [{"distance_Å": 0.5, "all_electrons_eV": 216.7, "VASP_eV": {"O and Ne at 400 eV": 247.9, "O_h_GW and Ne_GW at 900 eV": 272.5}, "error_in_%": {"O and Ne at 400 eV": 14.4, "O_h_GW and Ne_GW at 900 eV": 25.7}}, {"distance_Å": 0.6, "all_electrons_eV": 115.7, "VASP_eV": {"O and Ne at 400 eV": 131.4, "O_h_GW and Ne_GW at 900 eV": 141.5}, "error_in_%": {"O and Ne at 400 eV": 13.5, "O_h_GW and Ne_GW at 900 eV": 22.3}}, {"distance_Å": 0.7, "all_electrons_eV": 63.68, "VASP_eV": {"O and Ne at 400 eV": 72.36, "O_h_GW and Ne_GW at 900 eV": 73.62}, "error_in_%": {"O and Ne at 400 eV": 13.6, "O_h_GW and Ne_GW at 900 eV": 15.6}}, {"distance_Å": 0.8, "all_electrons_eV": 35.91, "VASP_eV": {"O and Ne at 400 eV": 41.3, "O_h_GW and Ne_GW at 900 eV": 39.15}, "error_in_%": {"O and Ne at 400 eV": 15.0, "O_h_GW and Ne_GW at 900 eV": 9.0}}, {"distance_Å": 0.9, "all_electrons_eV": 20.76, "VASP_eV": {"O and Ne at 400 eV": 24.01, "O_h_GW and Ne_GW at 900 eV": 21.73}, "error_in_%": {"O and Ne at 400 eV": 15.7, "O_h_GW and Ne_GW at 900 eV": 4.7}}, {"distance_Å": 1.0, "all_electrons_eV": 12.32, "VASP_eV": {"O and Ne at 400 eV": 14.02, "O_h_GW and Ne_GW at 900 eV": 12.69}, "error_in_%": {"O and Ne at 400 eV": 13.8, "O_h_GW and Ne_GW at 900 eV": 3.0}}, {"distance_Å": 1.1, "all_electrons_eV": 7.489, "VASP_eV": {"O and Ne at 400 eV": 8.262, "O_h_GW and Ne_GW at 900 eV": 7.699}, "error_in_%": {"O and Ne at 400 eV": 10.3, "O_h_GW and Ne_GW at 900 eV": 2.8}}, {"distance_Å": 1.2, "all_electrons_eV": 4.659, "VASP_eV": {"O and Ne at 400 eV": 4.973, "O_h_GW and Ne_GW at 900 eV": 4.796}, "error_in_%": {"O and Ne at 400 eV": 6.8, "O_h_GW and Ne_GW at 900 eV": 2.9}}, {"distance_Å": 1.3, "all_electrons_eV": 2.994, "VASP_eV": {"O and Ne at 400 eV": 3.125, "O_h_GW and Ne_GW at 900 eV": 3.081}}, {"distance_Å": 1.4, "all_electrons_eV": 2.03, "VASP_eV": {"O and Ne at 400 eV": 2.087, "O_h_GW and Ne_GW at 900 eV": 2.081}}, {"distance_Å": 1.5, "all_electrons_eV": 1.469, "VASP_eV": {"O and Ne at 400 eV": 1.501, "O_h_GW and Ne_GW at 900 eV": 1.498}}, {"distance_Å": 1.6, "all_electrons_eV": 1.11, "VASP_eV": {"O and Ne at 400 eV": 1.125, "O_h_GW and Ne_GW at 900 eV": 1.126}}]}, "run_times": ["a free atom's levels in PySCF, in r²SCAN and then Hartree–Fock, to choose its frozen core, 2 runs (1 atoms): 2 s each on 16 vCPUs (AMD EPYC).", "all-electron runs of a free atom in PySCF: a search of its configurations in r²SCAN, and then LDA, PBE0, ωB97M-V, Hartree–Fock, MP2 and CCSD(T), 2 runs (1 atoms): 5 s each on 16 vCPUs (AMD EPYC).", "all-electron runs of the pair at each distance in PySCF: a search of its configurations in r²SCAN, and then LDA, PBE0, ωB97M-V, Hartree–Fock, MP2 and CCSD(T) (2 atoms): 477 s on 16 vCPUs (AMD EPYC).", "a search of the pair's configurations, in all-electron Hartree–Fock in PySCF (2 atoms): 21 s on 16 vCPUs (AMD EPYC).", "all-electron r²SCAN single points without spin in PySCF, of the pair and its atoms (2 atoms): 25 s on 16 vCPUs (AMD EPYC)."]}